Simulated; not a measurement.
{"formula": "KLiYCl5", "space_group": "C2/c", "property": "effective masses", "method": {"name": "r²SCAN+rVV10 without spin–orbit coupling or phonons, as the bare bands' conductivity masses, averaged over each edge's carriers at 300 K", "program": "The DFT code and BoltzTraP2 26.3.1", "known_error": "We have no test on bands as narrow as its holes', whose masses depend strongly on the functional, and whose real carriers often hop as small polarons, while in our tests the electrons' masses of 12 semiconductors were 8% off HSE06's."}, "notes": ["A carrier's mass is the harmonic mean over directions.", "The distance to the next band is the least at one k-point, among the states within 0.1 eV of the edge.", "The remaining notes are on the crystal's structure and ground state.", "The gap of a halide in r²SCAN+rVV10 is typically 25 to 35% too narrow, by our tests."], "structure": {"cell": {"a": 8.474, "b": 11.75, "c": 9.637, "beta": 111.37}, "sites": [["K", "4e", 0, 0.3573, 0.25], ["Li", "4e", 0, 0.687, 0.25], ["Y", "4a", 0, 0, 0], ["Cl", "4e", 0, 0.0918, 0.25], ["Cl", "8f", 0.1201, 0.198, 0.6177], ["Cl", "8f", 0.1863, 0.4313, 0.9414]], "relaxed_in": "r²SCAN+rVV10", "starting_structure": "a calculated one from the Alexandria database"}, "values": {"electron_mass_mₑ": 2.0, "electron_masses_by_direction_mₑ": {"at 5° from c": 0.77, "at 5° from the normal to the bc plane": 5.0, "along b": 29}, "electron_density_of_states_mass_mₑ": 3.3, "effective_density_of_conduction_states_at_300_K_per_cm3": 1.5e+20, "conduction_bottom_at": "Γ", "distance_to_the_next_conduction_band_eV": 0.14, "hole_mass_mₑ": 5.1, "hole_masses_by_direction_mₑ": {"at 6° from the normal to the bc plane": 4.0, "along b": 4.7, "at 6° from c": 8.4}, "hole_density_of_states_mass_mₑ": 5.7, "effective_density_of_valence_states_at_300_K_per_cm3": 3.4e+20, "valence_top_at": "Γ", "distance_to_the_next_valence_band_eV": 0.0}, "ground_state": {"method": "r²SCAN+rVV10", "program": "dft", "energy_above_hull_meV_per_atom": 38, "magnetic_order": "none"}, "run_times": {"this_property": ["r²SCAN+rVV10 single point with band energies, 5 runs (16 atoms, 24 k-points): from 5 s (bands at 39 k-points) to 14 s (bands at 320 k-points) on 16 vCPUs (AMD EPYC), summing to 57 s.", "r²SCAN+rVV10 single point with band energies (16 atoms, 24 k-points, bands at 1 k-point): 6 s on 4 vCPUs (AMD EPYC).", "BoltzTraP2, band interpolation and Boltzmann transport (16 atoms, 14 bands, 522 irreducible k-points): 7 s on 4 vCPUs (AMD EPYC).", "Together these used 16 vCPU-minutes."]}}